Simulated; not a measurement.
{"formula": "Sm2Co(SO4)2(TeO3)2", "space_group": "P-1", "property": "electronic permittivity and Born charges", "method": {"name": "HSE06 perturbation theory, with the ions held, on the structure from r²SCAN+U (U = 2.3 eV on Co), in its magnetic order", "program": "our DFT code", "known_error": "In our tests of HSE06 on 15 magnetic insulators, beside four in which it gave no value or didn't finish, the electronic permittivity was typically 6% from the measured one, and no crystal's mean error was much over 10%, except in two compounds of Eu, whose values were 20 and 51% too high, but no tested crystal had 4f in the core."}, "notes": ["The indices and the reflectance, at normal incidence, hold well below the gap and above the vibrations, and the polarisability is by Clausius and Mossotti's relation. A single permittivity is a mean over directions, and the single index and the reflectance follow from the mean electronic permittivity. The principal indices are listed lowest first, and the birefringence is their spread.", "Tensors have x along a and y in the plane of a and b, and a Born tensor is that of the atom at its site's listed position, with a row for each direction of the field. An element's sites are numbered in the structure's order.", "The structure's stability wasn't tested in HSE06.", "The values leave out spin–orbit coupling.", "The remaining notes are on the crystal's structure and ground state.", "Sm is calculated as trivalent, with its 4f electrons held in the core, so their moment and levels are left out. Its PAW file is pslibrary's, regenerated with an added f projector that was set by agreement with VASP.", "Sm's empty 4f level may really lie below the conduction band, and narrow the gap.", "VASP's runs for spin–orbit coupling didn't start from the ground state's filling of the orbitals, and with a U they may have ended in others.", "In our tests on oxides, the gap in r²SCAN with a U missed measured ones by 0.5 eV on average, and was about as often too wide as too narrow.", "The ground state's values with spin–orbit coupling are our DFT code's without it, plus the changes that VASP finds in r²SCAN+U, since our DFT code can't add it with our PAW files that hold 4f electrons in the core.", "r²SCAN+U can choose the wrong magnetic order, or give one to a crystal that really has none."], "caution": "Some of these results are doubtful; see the notes after them.", "values": {"electronic_permittivity": 3.17, "refractive_index": 1.78, "principal_refractive_indices": [1.72, 1.791, 1.825], "birefringence": 0.105, "reflectance_below_the_gap": 0.079, "electronic_polarisability_Å3_per_formula_unit": 29.7, "electronic_permittivity_tensor": [[3.33, 0.03, -0.01], [0.03, 3.05, -0.12], [-0.01, -0.12, 3.12]], "born_charges_e": [{"site": "Sm", "mean": 4.13, "tensor": [[4.36, -0.08, 0.09], [0.15, 3.91, 0.26], [-0.05, -0.12, 4.13]]}, {"site": "Co", "mean": 2.26, "tensor": [[2.52, -0.02, -0.27], [-0.28, 2.12, -0.33], [-0.09, 0.19, 2.14]]}, {"site": "Te", "mean": 3.34, "tensor": [[3.94, 0.19, -0.13], [0.25, 2.93, -0.74], [0.01, -0.73, 3.17]]}, {"site": "S", "mean": 3.85, "tensor": [[3.84, 0, 0.32], [-0.34, 3.84, 0.51], [0.02, 0.64, 3.87]]}, {"site": "O1", "mean": -1.57, "tensor": [[-1.64, -0.44, -0.37], [-0.5, -1.8, -0.08], [-0.33, -0.12, -1.25]]}, {"site": "O2", "mean": -1.7, "tensor": [[-1.23, 0.04, -0.11], [0.12, -1.79, -0.97], [-0.03, -1.0, -2.1]]}, {"site": "O3", "mean": -1.72, "tensor": [[-1.41, 0.13, -0.62], [0.21, -2.03, 0.4], [-0.57, 0.38, -1.74]]}, {"site": "O4", "mean": -1.82, "tensor": [[-2.08, 0.63, 0.31], [0.44, -1.61, 0.21], [-0.09, 0.62, -1.77]]}, {"site": "O5", "mean": -1.96, "tensor": [[-1.6, 0.09, 0.86], [-0.34, -2.01, 0.92], [0.86, 0.5, -2.25]]}, {"site": "O6", "mean": -1.96, "tensor": [[-2.87, -1.04, -0.8], [-0.49, -1.21, -0.06], [-0.35, -0.03, -1.79]]}, {"site": "O7", "mean": -1.73, "tensor": [[-2.57, 0.49, 0.58], [0.64, -1.29, -0.3], [0.57, -0.24, -1.33]]}]}, "structure": {"cell": {"a": 5.333, "b": 7.908, "c": 8.184, "alpha": 64.69, "beta": 72.67, "gamma": 86.44}, "sites": [["Sm", "2i", 0.0861, 0.2503, 0.5179], ["Co", "1a", 0, 0, 0], ["Te", "2i", 0.4808, 0.7313, 0.1572], ["S", "2i", 0.2239, 0.7528, 0.7519], ["O", "2i", 0.0791, 0.5945, 0.7616], ["O", "2i", 0.1234, 0.778, 0.9273], ["O", "2i", 0.1789, 0.9213, 0.5875], ["O", "2i", 0.2524, 0.9234, 0.1646], ["O", "2i", 0.2535, 0.5655, 0.3926], ["O", "2i", 0.2798, 0.1913, 0.7556], ["O", "2i", 0.4928, 0.2752, 0.2827]], "relaxed_in": "r²SCAN+U (U = 2.3 eV on Co)", "starting_structure": "a calculated one from the Materials Project"}, "ground_state": {"method": "r²SCAN+U", "program": "our DFT code", "energy_above_hull_meV_per_atom": 0, "magnetic_order_without_4f_moments": "ferromagnetic", "kind_of_order_is_decided_in_this_method": false}, "notes_on_the_results": {"notes": ["The field's k-mesh was a little too coarse. So HSE06's response is corrected by half of the change that PBEsol+U shows from that mesh to a converged one, since HSE06's electronic permittivity changed by about that share in our tests. Uncorrected, the mean electronic permittivity is 3.15.", "The remaining notes are on the crystal's structure and ground state.", "The magnetic order is undecided, since the lowest states are too close to rank with confidence.", "The gap depends on the order: in r²SCAN+U and on the same k-points, another state, with opposed spins and no net moment, has a gap that is 0.08 eV wider."]}, "run_times": {"this_property": ["Our DFT code, HSE06 single point (21 atoms, 12 k-points, spin-polarised): 5.5 min on 16 vCPUs (AMD EPYC).", "Our DFT code, HSE06 DFPT permittivity and Born charges with their ground state (21 atoms, 12 k-points, spin-polarised): 23 min on 32 vCPUs (AMD EPYC).", "Our DFT code, PBEsol+U single point, 3 runs (21 atoms, spin-polarised): from 17 s to 1.8 min (both of those: 45 k-points) on 16 vCPUs (AMD EPYC), summing to 2.7 min.", "Our DFT code, PBEsol+U single point, 2 runs (21 atoms, 24 k-points, spin-polarised, light settings): 17 to 20 s each on 4 vCPUs (AMD EPYC).", "Our DFT code, PBEsol+U search for the lowest filling of the orbitals, 2 runs (21 atoms, 12 k-points, spin-polarised, light settings): 13 to 81 s each on 4 vCPUs (AMD EPYC).", "Our DFT code, PBEsol+U single point with band energies, 2 runs (21 atoms, 140 k-points, spin-polarised): 39 s (bands at 59 k-points) and 58 s (bands at 152 k-points) on 16 vCPUs (AMD EPYC).", "Our DFT code, PBEsol+U DFPT permittivity and Born charges with their ground state, 2 runs (21 atoms, spin-polarised): 72 s (12 k-points) and 3.0 min (45 k-points) on 16 vCPUs (AMD EPYC).", "Together these used 16 vCPU-hours."]}}